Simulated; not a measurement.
{"formula": "TiFe3C", "space_group": "Pm-3m", "property": "Bader charges", "method": {"name": "r²SCAN, with Bader's analysis of the density", "program": "our DFT code", "known_error": "In our tests on over 100 crystals, our DFT code's and VASP's mean charges of an element differed by 0.01 e in the median, and by about 0.3 e at most, in perchlorates, where our DFT code's match a calculation with all the electrons."}, "notes": ["A Bader charge is not an oxidation state: in a salt it's usually smaller, and in an alloy it also counts how the atoms share the space.", "Our own script averages the atoms' charges, and gives any maximum of the density on a bond between two like atoms of a non-metal or metalloid to those atoms.", "Electrons between the atoms, as in an electride, count as an atom's unless the density has a maximum there.", "The remaining notes are on the crystal's structure and ground state.", "r²SCAN can give a metal moments that are too large, or that the real one lacks, and can choose the wrong order."], "caution": "The crystal's structure or ground state is in some doubt; see the notes after the results.", "structure": {"cell": {"a": 3.829}, "sites": [["Ti", "1a", 0, 0, 0], ["Fe", "3c", 0, 0.5, 0.5], ["C", "1b", 0.5, 0.5, 0.5]], "relaxed_in": "r²SCAN", "starting_structure": "a calculated one from the Alexandria database"}, "values": {"mean_charges_e": {"Ti": 1.34, "Fe": 0.04, "C": -1.48}, "mean_basin_volumes_Å3": {"Ti": 10.3, "Fe": 12.3, "C": 8.9}}, "ground_state": {"method": "r²SCAN", "program": "our DFT code", "energy_above_hull_meV_per_atom": 348, "magnetic_order": "ferrimagnetic"}, "notes_on_the_results": {"notes": ["The remaining notes are on the crystal's structure and ground state.", "A non-collinear magnetic order, of which none was calculated, is likely to be lower.", "In its magnetic order, a distortion strains the crystal by up to 0.5%, which is averaged out in the structure that is given."]}, "run_times": {"this_property": ["Our DFT code, r²SCAN single point with Bader charges (5 atoms, 1,458 k-points, spin-polarised): 69 s on 4 vCPUs (Intel Xeon)."]}}